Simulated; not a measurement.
{"formula": "Sc2IrPt", "space_group": "P4/mmm", "property": "orbital make-up of the electronic states", "method": {"name": "r²SCAN, with Löwdin's projections of the states", "program": "our DFT code", "known_error": "In our tests on 61 crystals, our DFT code and VASP agreed within 0.05 eV on a centre and 1 point on a share nine times in ten, but another choice of orbitals often changes a share by 10 to 60% of itself, and typically moves a centre by 0.1 eV, or by 0.3 for an early metal's d and 0.7 for a metal's p."}, "notes": ["Our DFT code projects the states on free atoms' orbitals, made orthogonal by Löwdin's method, and our own script averages over energy, so counts and shares are approximate.", "A shell's centre is the mean energy of the middle 80% of its filled states, over all its element's atoms, and its marks are the means around their 10% and 90% points. Its count includes its share of the bonds, so a formally empty shell has one too.", "Energies are from the Fermi level, and states are counted down to −12 eV, or −17 for Sc 3d. A shell may have gaps between its marks, so its centre is a mean and needn't be a level. Weight in a distant band can pull a mark far out, and the centre too.", "Densities of states are of both spins, and are converged to about 5%, except beside narrow peaks and in dips. Those at the Fermi level are averaged over about 0.1 eV, so beside a steep edge they take in its tail.", "The rest of the states lies in shells that aren't named, such as most elements' outer s, or in no orbital, as between the atoms. Most metals' empty p shells aren't projected on, so their neighbours' counts and shares take in part of that weight.", "The d shell of Sc is wide enough to take in part of the neighbours' states, so its weight in the filled states and at the Fermi level can be too high.", "These states are calculated without spin–orbit coupling, which would split Ir 5d and Pt 5d."], "caution": "The crystal's structure or ground state is in some doubt; see the notes after the results.", "values": {"filled_shells": {"Sc 3d": {"electrons_per_atom": 1.8, "centre_eV": -3.2, "lower_mark_eV": -5.2, "upper_mark_eV": -0.8}, "Ir 5d": {"electrons_per_atom": 8.1, "centre_eV": -3.22, "lower_mark_eV": -4.7, "upper_mark_eV": -2.0}, "Pt 5d": {"electrons_per_atom": 9.0, "centre_eV": -3.89, "lower_mark_eV": -5.1, "upper_mark_eV": -2.3}}, "states_at_the_fermi_level_per_eV_per_atom": 0.41, "mean_states_per_eV_per_atom_in_ranges_from_the_fermi_level": {"−1.5 to 0 eV": 0.34, "−0.3 to 0 eV": 0.37, "0 to 0.3 eV": 0.47, "0 to 1.5 eV": 0.88}, "shares_at_the_fermi_level_percent": {"Sc 3d": 37, "Ir 5d": 17, "Pt 5d": 15, "the rest": 31}, "states_at_the_fermi_level_per_eV_per_atom_of_its_element": {"Sc 3d": 0.3, "Ir 5d": 0.27, "Pt 5d": 0.24}}, "structure": {"cell": {"a": 3.189, "c": 6.737}, "sites": [["Sc", "2g", 0, 0, 0.2456], ["Ir", "1c", 0.5, 0.5, 0], ["Pt", "1d", 0.5, 0.5, 0.5]], "relaxed_in": "r²SCAN", "starting_structure": "a calculated one from the Alexandria database"}, "ground_state": {"method": "r²SCAN", "program": "our DFT code", "energy_above_hull_meV_per_atom": 13, "magnetic_order": "none"}, "notes_on_the_results": {"notes": ["Within 1.5 eV of the Fermi level the density of states, per eV and atom and averaged over about 0.1 eV, is highest (1.52) at the upper end of that range. Within 1.5 eV of the Fermi level it is lowest (0.23) at −0.65 eV.", "The remaining notes are on the crystal's structure and ground state.", "Learned potentials relaxed some other structures of this formula and put them higher, and DFT didn't calculate them, so one may still be lower."]}, "run_times": {"this_property": ["Our DFT code, r²SCAN single point with density of states (4 atoms, 726 k-points, 4,410-point k-mesh for the density of states): 24 s on 4 vCPUs (AMD EPYC)."]}}